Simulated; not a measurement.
{"property": "adsorption energy", "adsorbate": "HCHO", "adsorbate_name": "formaldehyde", "adsorbate_formula": "CH2O", "surface": "Ir(111), with a quarter layer of O in fcc hollows (2×2)", "definition": "The energy of the slab with one adsorbate, less those of the relaxed clean slab and the free adsorbate, so that a negative one means binding. It has no zero-point, thermal or spin–orbit term.", "method": "Plane-wave PAW DFT, with a dipole correction and Gaussian smearing of 0.2 eV, extrapolated to none. r²SCAN+rVV10 relaxed the slabs at a cutoff of 570 eV with a shifted 2×2 mesh, and their energies are single points with a shifted 3×3 mesh. rev-vdW-DF2, vdW-DF2 and RPBE each relaxed the lowest structure and its references again, with no search of its own (so a looser form may be lower in it) and with the slab scaled to its own lattice, at 510 eV (570 for vdW-DF2). The free adsorbate is in a box, at Γ with 0.01 eV of smearing. The DFT code's cutoffs are the middle of a smooth edge, and its single points have its search for lower electronic states. The slab's runs have no spin.", "slab": "The slab was cut from the bulk crystal, with 4 atomic layers. The lowest 2 are held at the bulk's places. Its cell has 64 Ir and 4 O, and one adsorbate on one side, which is 0.98 per nm².", "search": "The learned potential PET-MAD with D3 and another learned potential proposed poses from 208 starts and 48 further moves. DFT took a few steps in 12 trials, and went on to relax 5. The search was for the whole molecule, and didn't look for its reactions, whose products may lie much lower. Starts were put in contact, so a barrier may lie between the gas and a structure here.", "known_errors": "This sort of face wasn't checked against measurements. On others r²SCAN+rVV10 mostly bound small adsorbates too strongly, with mean errors of 23% for atoms, radicals and CO on bare metals, 31% for other molecules there and 41% on bare conducting compounds. Against the RPA on its own structures, on Cu, Ru, Mo and TiN, r²SCAN+rVV10 bound molecules more strongly by 0.42 eV on average (44%, in 38 cases), and atoms and radicals by 0.45 eV (12%, in 17). rev-vdW-DF2 did so by 21% and 13%. In 70 random cases, two searches that were at least as thorough as this one differed by over 0.05 eV in five (by up to 1.2 eV, or about 50%), and in a sixth only one of them found a minimum with the molecule whole. So a lower structure is missed in a few per cent or more. In 25 cases, 1.3 to 2 times the area moved the energy by 0.02 eV on average (1%), and 0.19 at most. On ten metallic faces two more held layers moved CO's and O's energies by 0.06 eV on average (2%), and by 0.13 at most. ", "adsorption_energy_eV": {"r²SCAN+rVV10": -1.07, "rev-vdW-DF2": -0.82, "vdW-DF2": -0.2, "RPBE": 0.01}, "agreement": "The functionals disagree on the sign, which is negative only in r²SCAN+rVV10, rev-vdW-DF2 and vdW-DF2. They span 1.08 eV, or 101% of r²SCAN+rVV10's value.", "lower_product_from_another_start": {"about": "So in r²SCAN+rVV10 the whole adsorbate is at best metastable. The barrier to this wasn't calculated and may be high, and other products may lie lower.", "binding": "It is split into CHO (bonded to the surface's Ir and O) and H (bonded to the surface's Ir). Within the adsorbate 1 C–H bond opened. Within the slab 2 Ir–O bonds opened.", "energy_from_the_same_zero_eV": {"r²SCAN+rVV10": -2.46, "rev-vdW-DF2": -2.17, "vdW-DF2": -1.45, "RPBE": -1.54}}, "in_r²SCAN+rVV10": {"geometry": {"about": "A bond here is a distance within 0.4 Å of the sum of two covalent radii, or 0.3 Å with H.", "binding": "Its C is bonded to 1 Ir of the surface; its O is bonded to 2 Ir of the surface.", "bonds_to_the_surface": {"adsorbate C (which had bonds to 2 H and 1 O) to surface Ir": {"ang": [2.08], "bond_index_ICOBI": [0.67]}, "adsorbate O (which had bonds to 1 C) to surface Ir (which had 1 O among its neighbours)": {"ang": [2.14, 2.14], "bond_index_ICOBI": [0.34, 0.34]}}, "height_of_its_lowest_O_over_the_outermost_O_ang": 0.55, "its_most_changed_bonds_free_and_adsorbed_ang": {"C–O": [[1.198, 1.42]], "C–H": [[1.109, 1.092], [1.109, 1.092]]}, "angles_free_and_adsorbed_deg": {"at its bonded C": [[116.0, 122.0, 122.0], [109.2, 109.2, 112.6]]}, "largest_move_in_the_slab_but_for_H_ang": {"Ir": 0.11}, "shortest_distance_to_its_periodic_images_ang": 8.95}, "parts_of_the_energy_eV": {"straining_the_slab": 0.19, "straining_the_adsorbate": 2.12, "joining_the_two_in_those_shapes": -3.38}, "rVV10's_term_within_the_whole_eV": -0.3, "bader_charges_e": {"net_on_the_adsorbate's_atoms": -0.44, "at_its_closest_bonds_before_and_after": {"adsorbate C (which had bonds to 2 H and 1 O)": [1.1, 0.37], "surface Ir": [-0.06, 0.05], "adsorbate O (which had bonds to 1 C)": [-1.14, -0.92], "surface Ir (which had 1 O among its neighbours)": [0.23, 0.44]}}, "dipole_of_the_free_adsorbate_debye": 2.3, "work_function_clean_and_covered_eV": [5.76, 5.51], "d_band_centre_of_the_clean_site_from_the_fermi_level_eV": {"Ir": -2.27}, "vibrations": {"about": "Harmonic and unscaled. The slab is fixed. Modes against the surface are rough, and those under 100 cm⁻¹ aren't listed.", "free_per_cm": [2906, 2856, 1813, 1530, 1265, 1194], "adsorbed_per_cm": [3095, 3012, 1439, 1171, 1160, 886, 761, 570, 425, 335, 253, 226], "change_of_zero_point_energy_on_adsorption_eV": 0.11}, "other_relaxed_structures": [{"binding": "Its O is bonded to 1 Ir of the surface; its C is bonded to 1 O of the surface. Within the slab 1 Ir–O bond opened.", "closest_bonds": ["adsorbate O (which had bonds to 1 C) to surface Ir, 1.97 Å", "adsorbate C (which had bonds to 2 H and 1 O) to surface O (which had bonds to 3 Ir), 1.43 Å"], "energy_from_the_same_zero_eV": -1.0}, {"binding": "Its O is bonded to 1 Ir of the surface.", "closest_bonds": ["adsorbate O (which had bonds to 1 C) to surface Ir, 2.12 Å"], "energy_from_the_same_zero_eV": -0.98}], "structure": {"about": "In Å, from the slab's nearest atom, with z along the outward normal.", "cell_ang": [[10.844, 0.0, 0.0], [-5.422, 9.391, 0.0], [0.0, 0.0, 25.0]], "adsorbate": ["C -0.63 -0.36 1.95", "O -1.85 -1.06 1.75", "H 0.07 -1.00 2.49", "H -0.85 0.57 2.48"], "nearest_atoms_of_the_slab": ["Ir 0.00 0.00 0.00", "Ir -1.46 -2.33 0.06", "Ir -2.76 -0.10 0.06", "O -2.72 1.62 1.17", "O 0.04 -3.16 1.17", "Ir -1.28 2.42 -0.01", "Ir -4.08 -2.35 -0.03", "Ir 1.44 -2.31 -0.01", "Ir 1.29 2.38 0.00", "Ir 2.70 -0.06 0.00"]}}, "as_the_other_functionals_relaxed_it": {"rev-vdW-DF2": {"lattice_longer_by_percent": 0.6, "bond_from_its_C_to_Ir_ang": 2.1}, "vdW-DF2": {"lattice_longer_by_percent": 4.0, "bond_from_its_C_to_Ir_ang": 2.16}, "RPBE": {"lattice_longer_by_percent": 1.4, "bond_from_its_C_to_Ir_ang": 2.11}}, "orbital_levels_from_the_vacuum_eV": {"about": "An empty level within 1.2 eV of the vacuum is left out.", "r²SCAN+rVV10": {"free_adsorbate": {"highest_filled": -6.51, "lowest_empty": -2.29}}}, "runs_below": "They are those on the slab with its adsorbate, and any that ran out of memory. The references' had like inputs, and are left out with their warnings. The first steps were stopped after six on purpose, which the DFT code can call a failure.", "run_times": ["relaxations with a learned potential, and not DFT (72 atoms): 26 s on one shared H100.", "search for poses with the learned potential PET-MAD-S 1.6.0 and D3 (72 atoms): 1,112 s on 16 vCPUs (AMD EPYC).", "r²SCAN+rVV10 first steps from several poses in the DFT code, 4 runs (72 atoms): 379 to 690 s each on 8 vCPUs (AMD EPYC, Intel Xeon).", "r²SCAN+rVV10 relaxation, 3 runs (72 atoms): 166 to 288 s each on 8 vCPUs (AMD EPYC, Intel Xeon).", "r²SCAN+rVV10 forces at displaced structures, for vibrations, in the DFT code (72 atoms): 2,683 s on 8 vCPUs (Intel Xeon).", "r²SCAN+rVV10 single point, 4 runs (72 atoms): 444 to 939 s each on 8 vCPUs (AMD EPYC, Intel Xeon).", "rev-vdW-DF2 relaxation, 2 runs (72 atoms): 106 to 163 s each on 8 vCPUs (AMD EPYC).", "rev-vdW-DF2 single point, 2 runs (72 atoms): 198 to 235 s each on 8 vCPUs (Intel Xeon).", "vdW-DF2 relaxation, 2 runs (72 atoms): 232 to 705 s each on 8 vCPUs (Intel Xeon).", "vdW-DF2 single point, 2 runs (72 atoms): 227 to 588 s each on 8 vCPUs (Intel Xeon).", "RPBE relaxation, 2 runs (72 atoms): 197 to 346 s each on 8 vCPUs (Intel Xeon).", "RPBE single point, 2 runs (72 atoms): 85 to 209 s each on 8 vCPUs (AMD EPYC, Intel Xeon)."]}